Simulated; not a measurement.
{"formula": "MgTe", "space_group": "F-43m", "property": "point defect", "of": {"defect": "O on Te's site"}, "method": {"name": "DD-RSH-CAM supercell at one k-point, with the atoms held where r²SCAN+rVV10 left them after a search in PBEsol, and corrected for its size", "program": "VASP 6.6.1, with our DFT code for the band gap and the permittivities, and pydefect 0.10.1 for the correction", "known_error": "This sort of defect wasn't checked systematically, but donors' levels deeper than 0.1 eV were 0.4 eV from measured ones on average, and anion vacancies' 0.2 eV."}, "notes": ["Charges from +2 to −4 were calculated, in a supercell of 54 atoms whose images lie 13.7 Å apart. There, at one mean-value k-point, away from Γ, VASP relaxed 21 defect structures with PBEsol, and then, with r²SCAN+rVV10, the best at each charge that the defect held. A relaxation stops, often at its first step in the second functional, once it is predicted to gain under 4 meV more in the first or 8 meV in the second, and that gain is counted. One that runs out of steps may have up to 50 meV left. The size correction (after Kumagai and Oba) uses a static permittivity of 7.2.", "An electron that might trap itself beside it wasn't sought. Only the nearest neighbours are listed, so longer bonds may be left out.", "The remaining notes are on the crystal's structure and ground state.", "The gap in r²SCAN+rVV10 is typically 20 to 30% too narrow, by our tests.", "With spin–orbit coupling a gap in r²SCAN+rVV10 is usually too narrow, so it needn't be nearer the real one than the gap without."], "caution": "Some of these results are doubtful; see the notes after them.", "values": {"host_band_gap_eV": 4.04, "stable_charges": [1, 0, -1, -2], "transition_levels": [{"charges": "+1/0", "above_valence_band_eV": 0.25, "below_conduction_band_eV": 3.78}, {"charges": "0/-1", "above_valence_band_eV": 3.19, "below_conduction_band_eV": 0.85}, {"charges": "-1/-2", "above_valence_band_eV": 3.74, "below_conduction_band_eV": 0.3}]}, "structure": {"cell": {"a": 6.441}, "sites": [["Mg", "4a", 0, 0, 0], ["Te", "4c", 0.25, 0.25, 0.25]], "relaxed_in": "r²SCAN+rVV10", "starting_structure": "a calculated one from the Open Quantum Materials Database"}, "ground_state": {"method": "r²SCAN+rVV10", "program": "our DFT code", "energy_above_hull_meV_per_atom": 0, "magnetic_order": "none"}, "notes_on_the_results": {"notes": ["VASP then ran DD-RSH-CAM on five of the defect's structures and on the perfect cell, with the atoms held. Those are the states that were stable in r²SCAN or might become so, and the hybrid hasn't tested any other charge. The valence-band top is the perfect cell's highest level, moved by r²SCAN's step from its k-point to the true top, and the gap of 4.0 eV is DD-RSH-CAM's by our DFT code. These values leave out spin–orbit coupling, which narrows the ground state's gap by 0.26 eV. DD-RSH-CAM's share of exact exchange falls from 100% at short range to 20% at long range, which is the inverse of the crystal's electronic permittivity, and is half way between at 0.4 Å.", "As the Fermi level rises through the gap, the defect's charge goes from +1 to 0, then −1, then −2. (+1/0) lies 0.25 eV above the valence-band top and 3.78 eV below the conduction-band bottom. (0/−1) lies 3.19 eV above the valence-band top and 0.85 eV below the conduction-band bottom. (−1/−2) lies 3.74 eV above the valence-band top and 0.30 eV below the conduction-band bottom.", "Counting from the valence-band top, the study from r²SCAN+rVV10's energies, in HSE06's gap of 3.3 eV, has (+1/0) at 0.19 eV; (0/−1) at 2.84 eV. That puts (+1/0) 3.15 eV and (0/−1) 0.49 eV below HSE06's conduction-band bottom. That study's energy at a charge of +1 isn't plain r²SCAN's, whose self-interaction tends to spread a carrier. The trapped hole's energy is taken from its orbital, as calculated in the same structure without that carrier.", "At a charge of 0, it has 4 Mg at 2.14 Å, where Te had 4 Mg at 2.79 Å. At a charge of −1, with one unpaired electron and 56% of the atoms' spin on four Mg and two Te, it has 4 Mg at 2.08 Å, where Te had 4 Mg at 2.79 Å, and 4 Mg atoms have moved 0.7 Å towards the defect's site. At a charge of +1, with one unpaired electron and 75% of the atoms' spin on two Te, it has 4 Mg at 2.05 to 2.16 Å, where Te had 4 Mg at 2.79 Å, and 3 Mg atoms have moved 0.6 to 0.8 Å towards the defect's site. At a charge of −2, it has 4 Mg at 2.04 Å, where Te had 4 Mg at 2.79 Å, and 4 Mg atoms have moved 0.7 to 0.8 Å towards the defect's site.", "At a charge of +2, DD-RSH-CAM leaves a force of 1.0 eV/Å, net of any in the perfect cell, on an atom of a localised state that misses being stable by 0.11 eV, so that state might gain up to some tenths of an eV by relaxing.", "That near the conduction-band bottom, and at so high a charge, (−1/−2) may not lie in the gap at all, given the error of the correction for the cell's size."]}, "run_times": {"this_property": ["Our DFT code, r²SCAN DFPT permittivity and Born charges with their ground state (2 atoms, 5×5×5 k-mesh, further k-points of its own for the field's response): 4 s on 4 vCPUs (Intel Xeon 6975P-C).", "Our DFT code, RPA@r²SCAN dielectric matrix at one q-point with its ground state (2 atoms, 2×2×2 k-mesh, 600 empty bands, 150 eV screening cutoff): 4 s on 4 vCPUs (AMD EPYC).", "Our DFT code, DD-RSH-CAM single point (2 atoms, 4×4×4 k-mesh): 5 s on 16 vCPUs (AMD EPYC).", "Our DFT code, r²SCAN single point, 2 runs (2 atoms): 3 s (5×5×5 k-mesh) and 4 s (8×8×8 k-mesh) on 4 vCPUs (Intel Xeon).", "Our DFT code, r²SCAN single point with band energies, 3 runs (2 atoms): from 3 s (5×5×5 k-mesh, bands at 11 k-points) to 6 s (7×7×7 k-mesh, bands at 4 k-points) on 4 vCPUs, summing to 13 s.", "Our DFT code, HSE06 single point (2 atoms, 4×4×4 k-mesh): 6 s on 16 vCPUs (AMD EPYC).", "Our DFT code, r²SCAN DFPT Γ-point phonons, permittivity and Born charges with their ground state (2 atoms, 5×5×5 k-mesh, further k-points of its own for the field's response): 11 s on 4 vCPUs (AMD EPYC).", "pydefect, finite-size charge corrections, 32 runs: 2 to 4 s each on 4 vCPUs, summing to 81 s.", "Its runs, timed or not, include those on the perfect crystal, and the semilocal search for the defect's structures."]}}